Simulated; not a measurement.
{"formula": "Mn2Al3Si3O11(OH)3", "space_group": "P2_1/m", "property": "the elastic constants, and the bulk, shear and Young's moduli, in a hybrid", "method": {"name": "small strains in a hybrid, starting from the crystal as relaxed in PBE0", "program": "dft", "run_in": "PBE0", "as_run": ["The DFT code strained the relaxed crystal in PBE0. Its stresses aren't corrected for its coarse k-mesh, since we make no such correction for a magnetic insulator."], "in_general": "The crystal is strained slightly along each independent direction, in the hybrid that relaxed it and its own magnetic order. Each cell's atoms are relaxed on a coarse k-mesh, and r²SCAN's change of stress on a fine one corrects for that, except in a magnetic or correlated insulator, or where a strain nearly closes r²SCAN's gap. The moduli are Hill's means at 0 K. The DFT code relaxes the crystal and each strained cell's atoms, and gives the stresses. Our own scripts combine them and fit the constants.", "caveats": ["This is ideal sursassite. The mineral also holds some Ca, Mg and Fe."]}, "notes": ["The DFT code strained the relaxed crystal in PBE0. Its stresses aren't corrected for its coarse k-mesh, since we make no such correction for a magnetic insulator."], "structure": {"cell": {"a": 8.662, "b": 5.751, "c": 9.689, "beta": 109.3}, "sites": [["Mn", "2e", 0.2492, 0.25, 0.3273], ["Mn", "2e", 0.3343, 0.25, 0.6884], ["Al", "2a", 0, 0, 0], ["Al", "2b", 0.5, 0, 0], ["Al", "2c", 0, 0, 0.5], ["H", "2e", 0.0542, 0.25, 0.7309], ["H", "2e", 0.2066, 0.25, 0.9683], ["H", "2e", 0.4493, 0.25, 0.1757], ["Si", "2e", 0.658, 0.25, 0.4891], ["Si", "2e", 0.707, 0.25, 0.8065], ["Si", "2e", 0.807, 0.25, 0.1938], ["O", "2e", 0.0601, 0.25, 0.6307], ["O", "2e", 0.0875, 0.25, 0.9241], ["O", "2e", 0.4134, 0.25, 0.0672], ["O", "2e", 0.4956, 0.25, 0.3515], ["O", "2e", 0.5711, 0.25, 0.8922], ["O", "2e", 0.5924, 0.25, 0.6325], ["O", "2e", 0.9126, 0.25, 0.0825], ["O", "2e", 0.9486, 0.25, 0.3603], ["O", "4f", 0.1854, 0.5163, 0.1677], ["O", "4f", 0.2275, 0.5134, 0.4992], ["O", "4f", 0.3086, 0.5223, 0.8328]], "relaxed_in": "PBE0", "starting_structure": "a measured one from the Crystallography Open Database"}, "values": {"bulk_modulus_in_GPa": 139, "shear_modulus_in_GPa": 82, "Young's_modulus_in_GPa": 205}, "notes_on_the_results": {"notes": ["Elastic constants in GPa (atoms relaxed under strains of about 1%, x along a and y in the plane of a and b): C₁₁ = 221, C₁₂ = 90.6, C₁₃ = 83.4, C₂₂ = 293, C₂₃ = 64.8, C₃₃ = 278, C₄₄ = 64.2, C₅₅ = 82.9, C₆₆ = 92.2, C₁₅ = 24.2, C₂₅ = 18.3, C₃₅ = −1.9, C₄₆ = 17.0.", "A polycrystal, by Hill's mean: bulk modulus 139 GPa, shear modulus 81.8 GPa, Young's modulus 205 GPa, Poisson's ratio 0.25."]}, "run_times": {"this_calculation": ["PBE0 relaxation in a fixed cell for the elastic constants, 9 runs (50 atoms, 8 k-points, spin-polarised): from 82 s (5 steps) to 4.6 min (4 steps) on 16 vCPUs, summing to 22 min."]}}